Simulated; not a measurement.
{"series": "CH3CNHCH2* → CH3CNCH2* + H*, on the clean faces of conductors", "what_changes": "the face", "about": "These values are gathered from the members' own records, and the series may have further members that aren't given here. A pair of members is compared in the methods that have both. The methods disagree on it if two put it in opposite orders, each by more than any stated margin, and it's otherwise too close to tell if one is within that margin. Signs are counted likewise. A percentage is null where the mean size is within the margin. Agreement between methods doesn't show that they're right.", "quantities": [{"quantity": "the reaction's energy, in eV", "methods_and_checks": ["Plane-wave PAW DFT. rev-vdW-DF2 made the structures and vibrations, from starts that learned potentials proposed, and r²SCAN+rVV10, optB88-vdW and RPBE are single points on those structures. optB88-vdW is close kin to rev-vdW-DF2, so their agreement shows little, and RPBE has no dispersion, so it binds large fragments too weakly. A star marks what is adsorbed. Each fragment is alone in its cell on a clean face, where a film that grows is crowded and rough. Energies are electronic, with no zero-point energy unless they say so. Against 9 binding energies of H, O and small molecules on Ru, Rh and Ir, derived from measurements, the mean absolute error was 0.33 eV (29% of the mean size) in rev-vdW-DF2, 0.49 (43%) in r²SCAN+rVV10, 0.33 (29%) in optB88-vdW and 0.29 (25%) in RPBE. In rev-vdW-DF2, all of them were too strong. RPBE's error is mostly that of NH₃ and two alkanes, which it binds too weakly or not at all. In rev-vdW-DF2, 7 differences between them of over 0.2 eV (0.61 on average) were 25% off, and 100% had the right sign. So rev-vdW-DF2 missed our pass mark (0.2 eV and 25%, with differences under 50% off and 85% right in sign). Trends between faces are barely tested. No measured case had a halogen, a precursor or a large ligand, or was on Mo or a compound."], "members": [{"member": "NiSi(111)", "rev-vdW-DF2": -0.41, "r²SCAN+rVV10": -0.49, "optB88-vdW": -0.41, "RPBE": -0.17}, {"member": "δ-Ni₂Si(100)", "rev-vdW-DF2": 0.27, "r²SCAN+rVV10": 0.23, "optB88-vdW": 0.34, "RPBE": 0.3}], "agreement": {"margin": 0.05, "all methods but RPBE": {"on_each_member's_sign": {"agree": 2, "disagree": 0}, "on_each_pair's_order": {"agree": 1, "disagree": 0}}, "all methods": {"on_each_member's_sign": {"agree": 2, "disagree": 0}, "on_each_pair's_order": {"agree": 1, "disagree": 0}}, "r²SCAN+rVV10 against rev-vdW-DF2": {"on_each_member's_sign": {"agree": 2, "disagree": 0}, "on_each_pair's_order": {"agree": 1, "disagree": 0}, "mean_difference": -0.06, "mean_absolute_difference_as_percent_of_the_mean_size": 17.6, "mean_absolute_difference_in_changes_between_members_as_percent_of_their_mean_size": 5.9}, "optB88-vdW against rev-vdW-DF2": {"on_each_member's_sign": {"agree": 2, "disagree": 0}, "on_each_pair's_order": {"agree": 1, "disagree": 0}, "mean_difference": 0.035, "mean_absolute_difference_as_percent_of_the_mean_size": 10.3, "mean_absolute_difference_in_changes_between_members_as_percent_of_their_mean_size": 10.3}, "RPBE against rev-vdW-DF2": {"on_each_member's_sign": {"agree": 2, "disagree": 0}, "on_each_pair's_order": {"agree": 1, "disagree": 0}, "mean_difference": 0.135, "mean_absolute_difference_as_percent_of_the_mean_size": 39.7, "mean_absolute_difference_in_changes_between_members_as_percent_of_their_mean_size": 30.9}}}, {"quantity": "the barrier, as the rise from the reactants to the highest of them, the top and the products, in eV", "methods_and_checks": ["Plane-wave PAW DFT. rev-vdW-DF2 made the structures and vibrations, from starts that learned potentials proposed, and r²SCAN+rVV10, optB88-vdW and RPBE are single points on those structures. optB88-vdW is close kin to rev-vdW-DF2, so their agreement shows little, and RPBE has no dispersion, so it binds large fragments too weakly. A star marks what is adsorbed. Each fragment is alone in its cell on a clean face, where a film that grows is crowded and rough. Energies are electronic, with no zero-point energy unless they say so. Against 15 barriers of small molecules on Ru, Rh, Ir and NiAl, derived from measurements (three are those of functionals that match molecular beams, one of them RPBE), the mean absolute error was 0.41 eV (46% of the mean size) in rev-vdW-DF2, 0.50 (55%) in r²SCAN+rVV10, 0.35 (39%) in optB88-vdW and 0.16 (18%) in RPBE. On average rev-vdW-DF2 put the 7 from the gas 0.56 eV (77%) too low, the 5 splittings on the surface 0.29 eV (31%) too low and the 3 recombinations 0.28 eV (22%) too high. In rev-vdW-DF2, 29 differences between them of over 0.2 eV (0.87 on average) were 58% off, and 86% had the right sign. So rev-vdW-DF2 missed our pass mark (0.2 eV and 25%, with differences under 50% off and 85% right in sign). RPBE met it. Trends between faces are barely tested. No measured case had a halogen, a precursor or a large ligand, or was on Mo or a silicide."], "members": [{"member": "NiSi(111)", "rev-vdW-DF2": 1.01, "r²SCAN+rVV10": 1.03, "optB88-vdW": 1.12, "RPBE": 1.34}, {"member": "δ-Ni₂Si(100)", "rev-vdW-DF2": 1.31, "r²SCAN+rVV10": 1.31, "optB88-vdW": 1.42, "RPBE": 1.43}], "agreement": {"margin": 0.05, "all methods but RPBE": {"on_each_member's_sign": {"agree": 2, "disagree": 0}, "on_each_pair's_order": {"agree": 1, "disagree": 0}}, "all methods": {"on_each_member's_sign": {"agree": 2, "disagree": 0}, "on_each_pair's_order": {"agree": 1, "disagree": 0}}, "r²SCAN+rVV10 against rev-vdW-DF2": {"on_each_member's_sign": {"agree": 2, "disagree": 0}, "on_each_pair's_order": {"agree": 1, "disagree": 0}, "mean_difference": 0.01, "mean_absolute_difference_as_percent_of_the_mean_size": 0.9, "mean_absolute_difference_in_changes_between_members_as_percent_of_their_mean_size": 6.7}, "optB88-vdW against rev-vdW-DF2": {"on_each_member's_sign": {"agree": 2, "disagree": 0}, "on_each_pair's_order": {"agree": 1, "disagree": 0}, "mean_difference": 0.11, "mean_absolute_difference_as_percent_of_the_mean_size": 9.5, "mean_absolute_difference_in_changes_between_members_as_percent_of_their_mean_size": 0.0}, "RPBE against rev-vdW-DF2": {"on_each_member's_sign": {"agree": 2, "disagree": 0}, "on_each_pair's_order": {"agree": 1, "disagree": 0}, "mean_difference": 0.225, "mean_absolute_difference_as_percent_of_the_mean_size": 19.4, "mean_absolute_difference_in_changes_between_members_as_percent_of_their_mean_size": 70.0}}}]}